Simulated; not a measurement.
{"formula": "Ca2YMgO", "space_group": "P4/mmm", "property": "Bader charges", "method": {"name": "r²SCAN, with Bader's analysis of the density", "program": "our DFT code", "known_error": "In our tests on over 100 crystals, our DFT code's and VASP's mean charges of an element differed by 0.01 e in the median, and by about 0.3 e at most, in perchlorates, where our DFT code's match a calculation with all the electrons."}, "notes": ["A Bader charge is not an oxidation state: in a salt it's usually smaller, and in an alloy it also counts how the atoms share the space.", "Our own script averages the atoms' charges, and gives any maximum of the density on a bond between two like atoms of a non-metal or metalloid to those atoms.", "Electrons between the atoms, as in an electride, count as an atom's unless the density has a maximum there."], "structure": {"cell": {"a": 5.107, "c": 4.628}, "sites": [["Ca", "2e", 0, 0.5, 0.5], ["Y", "1a", 0, 0, 0], ["Mg", "1c", 0.5, 0.5, 0], ["O", "1b", 0, 0, 0.5]], "relaxed_in": "r²SCAN", "starting_structure": "a calculated one from the Alexandria database"}, "values": {"mean_charges_e": {"Ca": 1.23, "Y": 0.81, "Mg": -1.69, "O": -1.58}, "mean_basin_volumes_Å3": {"Ca": 16.3, "Y": 27.3, "Mg": 44.3, "O": 16.4}}, "ground_state": {"method": "r²SCAN", "program": "our DFT code", "energy_above_hull_meV_per_atom": 89, "magnetic_order": "none"}, "run_times": {"this_property": ["Our DFT code, r²SCAN single point with Bader charges (5 atoms, 686 k-points): 11 s on 4 vCPUs (AMD EPYC)."]}}